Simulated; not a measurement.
{"formula": "SrLa2SnC", "space_group": "P4/mmm", "property": "relaxed structure and formation energy", "method": {"name": "r²SCAN", "program": "dft", "known_error": "On alloys and other crystals with few anions or none in our tests, it missed measured formation enthalpies by 0.05 eV per atom and volumes by 1.5% on average. Its competing phases and elements may have used any of our builds. Put on one zero, their energies agreed within 0.13 meV per atom in nine of ten, but about one magnetic run in fifty ended in another state."}, "notes": ["A learned potential took the relaxation's first steps, and DFT finished it. No distortion of lower symmetry was looked for, except any that an order of spins or orbitals brings, so the crystal may be unstable against one.", "The values with spin–orbit coupling rest on a further run, with no atom moved. All the others leave it out.", "The hull is built from a list of measured and predicted phases of these elements, in the same method. Most of those were relaxed by a learned potential and then loosely by DFT, which in a few left the potential's cell as it was.", "The states at the Fermi level are averaged over about 0.1 eV.", "Our list of phases has no other structure of this formula, so none was compared.", "r²SCAN puts grey tin, the reference for Sn, about 0.1 eV per atom too far below white tin, the metal (against the real difference in Mehl et al., arXiv:2010.07168). So a metal's formation energy can be about 0.1 eV too high for each Sn atom, as our fit to measured intermetallics also finds, with a wide scatter. That changes its energy above the hull only where elemental Sn is a competing phase."], "structure": {"cell": {"a": 5.209, "c": 5.345}, "sites": [["Sr", "1a", 0, 0, 0], ["La", "2e", 0, 0.5, 0.5], ["Sn", "1c", 0.5, 0.5, 0], ["C", "1b", 0, 0, 0.5]], "relaxed_in": "r²SCAN", "before_relaxation": {"source": "a calculated one from the Alexandria database", "space_group": "P4/mmm", "cell": {"a": 5.202, "c": 5.364}, "sites": [["Sr", "1a", 0, 0, 0], ["La", "2e", 0, 0.5, 0.5], ["Sn", "1c", 0.5, 0.5, 0], ["C", "1b", 0, 0, 0.5]]}}, "values": {"formation_energy_eV_per_atom": -0.511, "energy_above_hull_meV_per_atom": 80, "cohesive_energy_eV_per_atom": 4.62, "band_gap_eV": 0.0, "states_at_fermi_level_per_eV_per_atom": 0.18, "unenhanced_sommerfeld_coefficient_mJ_per_K2_per_mol_of_atoms": 0.43, "density_g_per_cm3": 5.68, "volume_Å3_per_atom": 29.01, "magnetic_order": "none", "formation_energy_with_spin_orbit_eV_per_atom": -0.513, "band_gap_with_spin_orbit_eV": 0.0, "states_at_fermi_level_with_spin_orbit_per_eV_per_atom": 0.18, "dimensions_of_bonding": 3, "is_polar": false, "nearest_neighbours_Å": {"La–C": 2.6, "Sr–C": 2.67, "Sr–Sn": 3.68}, "neighbours": {"Sr": "2 C at 2.67 Å (180° apart), 4 Sn at 3.68 Å and 8 La at 3.73 Å", "La": "2 C at 2.60 Å (180° apart), 4 La at 3.68 Å, 4 Sr at 3.73 Å and 4 Sn at 3.73 Å", "Sn": "4 Sr at 3.68 Å and 8 La at 3.73 Å [cuboctahedron]", "C": "4 La at 2.60 Å and 2 Sr at 2.67 Å [CLa₄Sr₂ octahedron]"}, "lowest_mixture_of_other_formulas": [{"formula": "La3SnC", "space_group": "Pm-3m", "share_of_atoms": 0.5, "formation_energy_eV_per_atom": -0.616, "structure_is_from": "the Materials Project"}, {"formula": "Sr2Sn", "space_group": "Pnma", "share_of_atoms": 0.3, "formation_energy_eV_per_atom": -0.753, "structure_is_from": "the Materials Project"}, {"formula": "LaC", "space_group": "P-1", "share_of_atoms": 0.2, "formation_energy_eV_per_atom": -0.287, "structure_is_from": "Alexandria"}], "energy_above_that_mixture_meV_per_atom": 80}, "notes_on_the_results": {"notes": ["The formation energy is relative to fcc Sr (ferromagnetic in r²SCAN, unlike the real metal; the moments lower that metal by about 8 meV per Sr atom), double hcp La, grey Sn and graphite.", "No lower state came from starting with parallel or opposed spins.", "It has no gap, as the valence and conduction bands overlap, by at least 0.36 eV.", "With spin–orbit coupling it has no gap, as the valence and conduction bands overlap by at least 0.33 eV. Without it there is none, as they overlap by at least 0.36 eV. The two overlaps come from different k-points, so a change in them needn't all be the coupling's."]}, "run_times": {"relaxation_and_ground_state": ["The learned potential PET-MAD, first guess at the structure, which DFT may not use (5 atoms): 9 s on 4 vCPUs (Intel Xeon).", "r²SCAN single point, 11 runs: from 6 s (5 atoms, 256 k-points, light settings) to 19 s (10 atoms, 128 k-points, spin-polarised, light settings) on 4 vCPUs, summing to 2.2 min.", "r²SCAN relaxation (5 atoms, 250 k-points, 5 steps): 26 s on 4 vCPUs (Intel Xeon).", "r²SCAN single point with band energies, 2 runs (5 atoms, 320 k-points): 9 s (bands at 16 k-points) and 13 s (bands at 157 k-points) on 4 vCPUs (AMD EPYC).", "r²SCAN single point with band energies (5 atoms, 320 k-points, bands at 463 k-points): 9 s on 16 vCPUs (AMD EPYC).", "r²SCAN single point with density of states (5 atoms, 128 k-points, 1,024-point k-mesh for the density of states): 19 s on 4 vCPUs (Intel Xeon).", "r²SCAN+SOC single point with density of states (5 atoms, 128 k-points, 1,024-point k-mesh for the density of states): 14 s on 16 vCPUs (AMD EPYC).", "r²SCAN+SOC single point with band energies (5 atoms, 128 k-points, bands at 12 k-points): 10 s on 4 vCPUs (AMD EPYC).", "Together these used 21 vCPU-minutes."]}}